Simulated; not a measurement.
{"formula": "Ba4SrAg2", "space_group": "P2_1/m", "property": "Bader charges", "method": {"name": "r²SCAN, with Bader's analysis of the density", "program": "our DFT code", "known_error": "In our tests on over 100 crystals, our DFT code's and VASP's mean charges of an element differed by 0.01 e in the median, and by about 0.3 e at most, in perchlorates, where our DFT code's match a calculation with all the electrons."}, "notes": ["Sites are numbered by element in the order of the structure's list, and are given only where an element's atoms differ by 0.05 e or more.", "A Bader charge is not an oxidation state: in a salt it's usually smaller, and in an alloy it also counts how the atoms share the space.", "Our own script averages the atoms' charges, and gives any maximum of the density on a bond between two like atoms of a non-metal or metalloid to those atoms.", "The remaining notes are on the crystal's structure and ground state.", "r²SCAN can give a metal moments that are too large, or that the real one lacks, and can choose the wrong order."], "caution": "Some of these results are doubtful; see the notes after them.", "structure": {"cell": {"a": 8.521, "b": 7.727, "c": 11.169, "beta": 113.64}, "sites": [["Ba", "2e", 0.17, 0.25, 0.0004], ["Ba", "2e", 0.743, 0.25, 0.2008], ["Ba", "4f", 0.2249, 0.5004, 0.44], ["Sr", "2e", 0.5464, 0.25, 0.7943], ["Ag", "2e", 0.1355, 0.25, 0.6674], ["Ag", "2e", 0.4611, 0.25, 0.3283]], "relaxed_in": "r²SCAN", "starting_structure": "a calculated one from the Alexandria database"}, "values": {"mean_charges_e": null}, "ground_state": {"method": "r²SCAN", "program": "our DFT code", "energy_above_hull_meV_per_atom": 57, "magnetic_order": "ferromagnetic"}, "notes_on_the_results": {"notes": ["A run for this analysis departs from the ground state's: a moment differs by 0.34 μB. So one of the two isn't converged, or they are in different states. For that reason its figures, which follow, don't count as the crystal's values.", "Bader charges, in e, as each element's mean: Ba +0.78, Sr +0.43 and Ag −1.77.", "Where an element's atoms differ, their charges by site are: Ba1 +0.84, Ba2 +0.55, Ba3 +0.86, Ag1 −1.73 and Ag2 −1.81.", "The atoms' regions have mean volumes, in Å³, of: Ba 44.4, Sr 50.9 and Ag 54.3."]}, "run_times": {"this_property": ["Our DFT code, r²SCAN single point with Bader charges (14 atoms, 150 k-points, spin-polarised): 4.3 min on 16 vCPUs (Intel Xeon)."]}}